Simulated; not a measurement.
{"formula": "CsCdInTe3", "space_group": "C2/c", "property": "relaxed structure and ground state", "method": {"name": "PBEsol", "program": "dft", "in_general": "The crystal is relaxed with density functional theory in a plane-wave PAW code, using PBEsol, a GGA functional, with spin. DFT starts from a learned potential's guess (PET-MAD or PET-OMat) where that lies near the starting structure, and from the starting structure too where the guess goes far. A few collinear magnetic orders are tried wherever a moment survives, and the relaxation keeps the starting symmetry unless such an order lowers it. All this is at 0 K, for perfectly ordered crystals, without zero-point energy, spin–orbit coupling, a Hubbard U or long-range dispersion forces.", "caveats": ["Spin–orbit coupling, which is left out, may narrow this gap. In our tests on 257 tellurides, pooled over methods from PBE and r²SCAN to hybrids and G₀W₀, it took 0.2 eV off the gap in the median, and up to 0.6."]}, "values": {"volume_Å3_per_atom": 39.63, "density_g_per_cm3": 5.19, "formation_energy_eV_per_atom": -0.605, "band_gap_eV": 1.27, "least_direct_gap_eV": 1.27, "magnetic_order": "none"}, "structure": {"cell": {"a": 12.553, "b": 12.553, "c": 24.35, "beta": 97.42}, "sites": [["Cs", "8f", 0.0816, 0.3122, 0.0767], ["Cs", "8f", 0.168, 0.0626, 0.4235], ["Cd", "4e", 0, 0.4389, 0.25], ["Cd", "4e", 0, 0.9363, 0.25], ["Cd", "8f", 0.2487, 0.3124, 0.7499], ["In", "8f", 0.0321, 0.3123, 0.8777], ["In", "8f", 0.2179, 0.0623, 0.6221], ["Te", "8f", 0.0746, 0.1873, 0.551], ["Te", "8f", 0.0959, 0.074, 0.179], ["Te", "8f", 0.1188, 0.4489, 0.6795], ["Te", "8f", 0.1314, 0.3013, 0.3211], ["Te", "8f", 0.1542, 0.1759, 0.8204], ["Te", "8f", 0.1749, 0.4368, 0.949]], "relaxed_in": "PBEsol", "starting_structure": "a measured one from the Crystallography Open Database", "before_relaxation": {"space_group": "C2/c", "cell": {"a": 12.523, "b": 12.517, "c": 24.441, "beta": 97.38}, "sites": [["Cs", "8f", 0.0813, 0.3122, 0.0762], ["Cs", "8f", 0.1681, 0.0627, 0.4238], ["Cd", "4e", 0, 0.4395, 0.25], ["Cd", "4e", 0, 0.9357, 0.25], ["Cd", "8f", 0.2478, 0.3127, 0.75], ["In", "8f", 0.0321, 0.3124, 0.8782], ["In", "8f", 0.218, 0.0625, 0.6221], ["Te", "8f", 0.0756, 0.1875, 0.552], ["Te", "8f", 0.0979, 0.0718, 0.1795], ["Te", "8f", 0.1172, 0.4477, 0.6793], ["Te", "8f", 0.1331, 0.3033, 0.3205], ["Te", "8f", 0.1525, 0.1774, 0.8206], ["Te", "8f", 0.1746, 0.4374, 0.9479]]}}, "measured": ["Measured at an unlisted temperature: a = 12.523 Å, b = 12.517 Å, c = 24.441 Å and β = 97.38° (Li et al., Chemistry of Materials, 2013; COD 4001777). The relaxed volume is 0.1% larger. In the measured cell, the relaxed fractional coordinates put every atom within 0.04 Å of its measured place."], "notes_on_the_results": {"notes": ["Relaxed CsCdInTe₃: space group C2/c, 48 atoms in the primitive cell, 39.63 Å³ per atom, 5.19 g/cm³", "Neighbours: Cs1 and Cs2 have 8 Te (6 at 3.80 to 3.90 and 2 at 4.47 to 4.49 Å) and 2 Cs at 4.43 to 4.45 Å. Cd1, Cd2 and Cd3 have 4 Te at 2.79 to 2.82 Å [CdTe₄ tetrahedron, angles 104 to 120°]. In1 and In2 have 4 Te at 2.78 to 2.81 Å [InTe₄ tetrahedron, angles 104 to 121°]. Te1 and Te6 have 2 In at 2.80 to 2.81 Å (104 to 105° apart) and 4 Cs (2 at 3.80 and 2 at 4.47 to 4.49 Å). Te2, Te3, Te4 and Te5 have 1 In at 2.78 to 2.79 Å, 2 Cd at 2.79 to 2.82 Å and 2 Cs at 3.88 to 3.90 Å.", "Formation energy: −0.605 eV per atom, from bcc Cs (space group Im-3m), hcp Cd (space group P6_3/mmc), tetragonal In (space group I4/mmm) and trigonal Te (space group P3_121).", "Magnetism: no moments survive from a start with parallel spins.", "Band gap (PBEsol): 1.27 eV, direct, at Γ. Spin–orbit coupling, which is left out, may narrow this gap. In our tests on 257 tellurides, pooled over methods from PBE and r²SCAN to hybrids and G₀W₀, it took 0.2 eV off the gap in the median, and up to 0.6."]}, "run_times": {"this_calculation": ["The learned potential PET-MAD, first guess at the structure, which DFT may not use (48 atoms): 14 s on 4 vCPUs (AMD EPYC).", "PBEsol single point (48 atoms, 9 k-points, spin-polarised): 24 s on 16 vCPUs (AMD EPYC).", "PBEsol relaxation, 2 runs (48 atoms): 31 s (24 k-points, 2 steps) and 36 s (9 k-points, 7 steps) on 16 vCPUs (AMD EPYC).", "PBEsol single point with band energies, 2 runs (48 atoms, 9 k-points): 23 s (bands at 12 k-points) and 45 s (bands at 26 k-points) on 16 vCPUs.", "Together these used 43 vCPU-minutes."]}}